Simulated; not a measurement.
{"formula": "Au5Al2Bi", "space_group": "Immm", "property": "plasma frequency and Fermi velocity", "method": {"name": "r²SCAN", "program": "The DFT code and BoltzTraP2 26.3.1", "known_error": "In our tests on 28 metals, its plasma frequencies missed the measured ones by 13% in the median and were mostly too high, most of all in the magnets Fe and FeSn, at 1.7 and 2.6 times the measured."}, "notes": ["BoltzTraP2 interpolated the bands from 2714 irreducible k-points. The sums over the Fermi surface are at 300 K, without spin–orbit coupling. The plasma frequency is Drude's, unscreened. All electrons are taken to have one mean free path λ, which isn't calculated. Correlations that make electrons heavier are left out."], "values": {"plasma_frequency_eV": 6.23, "rms_fermi_velocity_1e5_m_per_s": 9.56, "resistivity_times_mean_free_path_1e-16_ohm_m2": 12.8, "lowest_plasma_frequency_eV": 4.56, "highest_plasma_frequency_eV": 7.14, "resistivity_times_mean_free_path_along_best_axis_1e-16_ohm_m2": 9.73, "resistivity_times_mean_free_path_along_worst_axis_1e-16_ohm_m2": 22.8}, "structure": {"cell": {"a": 4.05, "b": 5.792, "c": 13.434}, "sites": [["Au", "2a", 0, 0, 0], ["Au", "8l", 0, 0.2532, 0.3613], ["Al", "4i", 0, 0, 0.2058], ["Bi", "2d", 0.5, 0, 0.5]], "relaxed_in": "r²SCAN", "starting_structure": "a calculated one from the Alexandria database"}, "ground_state": {"method": "r²SCAN", "program": "dft", "energy_above_hull_meV_per_atom": 66, "magnetic_order": "none"}, "notes_on_the_results": {"notes": ["The plasma frequency is 7.14 eV along b, 6.68 along a and 4.56 along c, with a root mean square of 6.23. On their own k-mesh, these sums have 0.32 states per eV and atom at the Fermi level.", "The resistivity times λ is 9.73 × 10⁻¹⁶ Ω m² along b, 11.5 along a and 22.8 along c, with a harmonic mean of 12.8.", "The remaining notes are on the crystal's structure and ground state.", "The crystal's relaxation began in space group C2/m with 8 atoms in the primitive cell, and ended within 0.03 Å of the higher symmetry of space group Immm."]}, "run_times": {"this_property": ["r²SCAN single point with band energies, 9 runs (8 atoms, 320 k-points): from 10 s (bands at 138 k-points) to 26 s (bands at 1,020 k-points) on 16 vCPUs (AMD EPYC), summing to 2.6 min.", "BoltzTraP2, band interpolation and Boltzmann transport, 4 runs (8 atoms): from 9 s (4 bands, 138 irreducible k-points) to 44 s (5 bands, 2,714 irreducible k-points) on 4 vCPUs (AMD EPYC), summing to 79 s.", "Together these used 47 vCPU-minutes."]}}